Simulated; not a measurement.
{"formula": "Rb3SeF", "space_group": "Pm-3m", "property": "effective masses", "method": {"name": "r²SCAN+rVV10 without spin–orbit coupling or phonons, as the bare bands' conductivity masses, averaged over each edge's carriers at 300 K", "program": "The DFT code and BoltzTraP2 26.3.1", "known_error": "In our tests against HSE06 with spin–orbit coupling, r²SCAN's mean masses were 8% off for the electrons of 12 semiconductors and 13% off for the holes of nine, which were mostly too light."}, "notes": ["The distance to the next band is the least at one k-point, among the states within 0.1 eV of the edge.", "Spin–orbit coupling splits a degenerate valence top, and in our tests on nine cubic crystals made the holes' density-of-states mass 1.8 times lighter.", "The remaining notes are on the crystal's structure and ground state.", "The gap in r²SCAN+rVV10 is typically 20 to 30% too narrow, by our tests."], "values": {"electron_mass_mₑ": 0.29, "electron_density_of_states_mass_mₑ": 0.29, "effective_density_of_conduction_states_at_300_K_per_cm3": 3.9e+18, "conduction_bottom_at": "Γ", "distance_to_the_next_conduction_band_eV": 1.01, "hole_mass_mₑ": 1.7, "hole_density_of_states_mass_mₑ": 3.3, "effective_density_of_valence_states_at_300_K_per_cm3": 1.5e+20, "valence_top_at": "Γ", "distance_to_the_next_valence_band_eV": 0.0}, "structure": {"cell": {"a": 5.325}, "sites": [["Rb", "3c", 0, 0.5, 0.5], ["Se", "1a", 0, 0, 0], ["F", "1b", 0.5, 0.5, 0.5]], "relaxed_in": "r²SCAN+rVV10", "starting_structure": "a calculated one from the Alexandria database"}, "ground_state": {"method": "r²SCAN+rVV10", "program": "dft", "energy_above_hull_meV_per_atom": 0, "magnetic_order": "none"}, "notes_on_the_results": {"notes": ["Three bands meet at the valence top, to within 5 meV."]}, "run_times": {"this_property": ["r²SCAN+rVV10 single point with band energies, 4 runs (5 atoms, 54 k-points): from 6 s (bands at 28 k-points) to 12 s (bands at 17 k-points) on 4 vCPUs (Intel Xeon), summing to 34 s.", "r²SCAN+rVV10 single point with band energies, 2 runs (5 atoms, 54 k-points, bands at 320 k-points): 9 to 10 s each on 16 vCPUs (Intel Xeon).", "BoltzTraP2, band interpolation and Boltzmann transport (5 atoms, 4 bands, 145 irreducible k-points): 9 s on 4 vCPUs (AMD EPYC).", "Together these used 7.9 vCPU-minutes."]}}